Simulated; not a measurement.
{"step": "Ni(CH2CHCH2)(Cp)* → Ni(CH2CHCH)(Cp)* + H*", "covered_by": "CH3CH(CH2)CH3*, 2 in the cell, or 2.1 a nm²", "abbreviations": {"CH3CH(CH2)CH3": "isobutyl, C4H9", "Cp": "cyclopentadienyl, C5H5"}, "face": "NiAl(110)", "about": "Part of a network of reactions for the thermal atomic layer deposition of NiAl on itself. The slab was cut from the crystal at rev-vdW-DF2's lattice (a = 2.881 Å), and is 6.2 Å thick, with its lowest 50% of atoms held and Al and Ni outermost. In rev-vdW-DF2 it had the lowest surface energy of 8 endings of 5 low-index faces that aren't polar, each in its smallest cell, at chemical potentials midway between those of the film's equilibria with its two neighbouring solids. In rev-vdW-DF2's tests of this slab with Cl, CO and an adatom, a finer k-mesh than the energies' moved an energy of adsorption by up to 0.02 eV (1.2%), a wider cell (where the site was the same) by 0.01 eV (1.1%), and more held layers by 0.04 eV (2.9%), where the percentages are of those energies' mean size.", "method": "Plane-wave PAW DFT in our DFT code. rev-vdW-DF2 made the structures and vibrations, from starts that learned potentials proposed, and r²SCAN+rVV10, optB88-vdW and RPBE are single points on those structures. optB88-vdW is close kin to rev-vdW-DF2, so their agreement shows little. RPBE has no dispersion, so it binds large fragments too weakly, to the slab and to each other. A star marks what is adsorbed. Energies are electronic, with no zero-point energy unless they say so. PET-MAD ran with D3 dispersion. The slab is Al32Ni32, with its lowest 32 atoms held, in a cell of 0.94 nm² by 27.5 Å, with a dipole correction. Its k-mesh is 2×2 shifted for structures and 3×3 for energies, which are extrapolated from a Gaussian smearing of 0.2 eV. Each energy had a search for lower electronic states. rev-vdW-DF2's also tested for a magnet, and the other methods have spin only where it found one. In a bond or a structure the slab's atoms are marked (s) and the layer's (l), and z is from the slab's highest atom under the layer alone. Atoms count as bonded within 1.22 times the sum of their covalent radii plus 0.1 Å, and hollows of different stacking aren't told apart. Wavenumbers are with the slab held still, so by the reduced mass the stretch of a bond to one of its atoms is too low, by up to about half where that atom is much the lighter. The layer is held still too, so the stretch of a heavy atom's bond to one of its light atoms can be several times too low. The layer's copies are spectators, and whatever the equation names is added to them. Every structure has that same count, which stay whole on the slab but are arranged anew, and its energy is taken against the layer alone, as its own search arranged it, which needn't be the lowest way. What is added can squeeze the spectators into the rest of a small cell, which can cost more than on a wide face at this coverage. Only a metal atom that is added, bare or in a complex, may bond to spectators, and not if one of its ligands is their like. Any other bond to one counts as another species, and so as another step. Whether such a layer would form, or last at a process's temperature, isn't tested here. Each reactant and product is at its lowest found, in a cell of its own with the whole layer. But Ni(CH2CHCH2)(Cp)* was sought by landing the free molecule, so a lower form may lie behind a barrier. A path may pass through such a form, and the values still count from the given one.", "the_layer_alone_in_rev-vdW-DF2": {"copies_by_their_bonds": {"C to 1 Al": 2}}, "search": "The learned potential PET-MAD began 18 scans and 40 guesses with the bonds half made, tried tops in 112 further arrangements of the spectators, and refined the lowest. A further search put DFT's top on the clean face among the spectators. DFT tried only the lowest few paths, and a lower one may exist. Moves between sites, of the spectators too, are taken to be faster than the step.", "known_errors": ["Against 15 barriers of small molecules on Ru, Rh, Ir and NiAl, derived from measurements (three are those of functionals that match molecular beams, one of them RPBE), the mean absolute error was 0.41 eV (46% of the mean size) in rev-vdW-DF2, 0.50 (55%) in r²SCAN+rVV10, 0.35 (39%) in optB88-vdW and 0.16 (18%) in RPBE. On average rev-vdW-DF2 put the 7 from the gas 0.56 eV (77%) too low, the 5 splittings on the surface 0.29 eV (31%) too low and the 3 recombinations 0.28 eV (22%) too high. In rev-vdW-DF2, 29 differences between them of over 0.2 eV (0.87 on average) were 58% off, and 86% had the right sign. So rev-vdW-DF2 missed our pass mark (0.2 eV and 25%, with differences under 50% off and 85% right in sign). RPBE met it. Trends between faces are barely tested. No measured case had a halogen, a precursor or a large ligand, or was on Mo or a silicide.", "In all 26 whole reactions that were checked against tabulated enthalpies (of metal halides, carbonyls and RuO₄), all four methods put the way from the gaseous precursor to the film too far uphill, by a mean 1.6 to 1.9 eV a molecule (47% to 57% of the mean size). Their spread doesn't show this error, and how it's shared among the steps is unknown.", "That check is of clean faces. Among spectators only two values were checked, water's binding among O on Ru and CO's barrier to burning among O on Rh (with 0.44 of a layer, against the measured 0.5), and the mean absolute error was 0.18 eV (20% of the mean size) in rev-vdW-DF2, 0.33 (37%) in r²SCAN+rVV10, 0.18 (21%) in optB88-vdW and 0.27 (30%) in RPBE. These are too few for a pass.", "A lower arrangement may exist. A fragment that is no step's reactant has seldom had such a start.", "Of 161 random states and tops on covered faces, a search twice as long from another seed found one lower by over 0.1 eV for 29 (18%), by 1.12 eV at most, and only a higher one for 25. It found one for 1 of the 2 that had none.", "In 14 random cases with no spin in the narrower cells, VASP's r²SCAN+rVV10 gave the saddles' heights over their two ends within 0.008 eV of this program's on average (1.0% of their mean size), and 0.04 eV at worst."], "outcome": "The top is a saddle that was converged on DFT's forces, with a negative curvature along its mode. DFT relaxations from its two sides gave the structures before and after it. Those could stop at 0.05 eV/Å, so either may be a shelf and no true minimum.", "top_above_the_reactants_eV": {"covered": {"rev-vdW-DF2": 1.01, "r²SCAN+rVV10": 1.0, "optB88-vdW": 1.11, "RPBE": 1.5, "range": "0.50 eV, 43% of their mean size (0.11 eV without RPBE)"}, "clean": {"rev-vdW-DF2": 0.97, "r²SCAN+rVV10": 0.89, "optB88-vdW": 1.06, "RPBE": 1.39}}, "top_above_the_free_molecule_eV": {"covered": {"rev-vdW-DF2": 0.3, "r²SCAN+rVV10": 0.16, "optB88-vdW": 0.22, "RPBE": 2.16, "range": "2.00 eV, 282% of their mean size (0.14 eV without RPBE)", "signs": "agree"}, "clean": {"rev-vdW-DF2": 0.36, "r²SCAN+rVV10": 0.23, "optB88-vdW": 0.37, "RPBE": 1.57}}, "rise_of_the_top_from_the_clean_face_eV": {"rev-vdW-DF2": -0.06, "r²SCAN+rVV10": -0.07, "optB88-vdW": -0.15, "RPBE": 0.59, "range": "0.74 eV, 340% of their mean size (0.09 eV without RPBE)", "signs": "differ, but only by RPBE's"}, "rates": {"about": "By transition-state theory, at kT/h over the highest in free energy of the top and the two sides, with no tunnelling, diffusion or count of equivalent paths. Where two fragments meet, a constant is per site, and is to be multiplied by both coverages. The adsorbate's atoms vibrate harmonically on a rigid slab, with imaginary modes and those under 50 cm⁻¹ raised to that, which understates the entropy of what is loosely bound. They leave out the layer's own vibrations and the entropy of its arrangements. The products apart have no energy here, so no rise to them is counted.", "°C": [200, 300, 400], "forward": {"rev-vdW-DF2_zero_point_change_to_the_top_eV": -0.19, "rev-vdW-DF2_prefactor_over_the_top_at_300_°C_per_s": "1.0e+12", "log10_rate_constant_per_s": {"rev-vdW-DF2": [3.2, 4.8, 5.9], "r²SCAN+rVV10": [3.4, 5.0, 6.1], "optB88-vdW": [2.2, 4.0, 5.2], "RPBE": [-1.9, 0.6, 2.3], "range": [5.3, 4.4, 3.8], "range_without_RPBE": [1.2, 1.0, 0.9]}}, "from_the_gas": {"about": "Of an ideal gas that is trapped at every collision, and then either leaves or takes this step, on 15 sites a nm². It assumes a free way to where the path begins, which may be a ready hole in the layer, so the real chance may be orders of magnitude lower.", "collisions_per_site_and_s_at_10_Pa": [6300.0, 5700.0, 5300.0], "log10_chance_per_collision_if_the_way_in_is_free": {"rev-vdW-DF2": [-6.9, -6.4, -6.1], "r²SCAN+rVV10": [-5.3, -5.1, -5.0], "optB88-vdW": [-6.0, -5.7, -5.5], "RPBE": [-26.6, -22.7, -19.9], "range": [21.3, 17.6, 14.9], "range_without_RPBE": [1.6, 1.3, 1.1]}}}, "in_rev-vdW-DF2": {"apart": {"Ni(CH2CHCH2)(Cp)*": "it lies clear of the slab"}, "along_the_path": {"before": {"eV_against_the_top_on_the_structures_mesh": -0.99, "parting_C2–H3_Å": 1.1, "bonded": "it lies clear of the slab"}, "top": {"eV_against_the_top_on_the_structures_mesh": 0.0, "parting_C2–H3_Å": 1.65, "bonded": "C to 1 Ni; H to 1 Ni"}, "after": {"eV_against_the_top_on_the_structures_mesh": -0.36, "parting_C2–H3_Å": 2.48, "bonded": "C to 1 Al and 1 Ni; H to 1 Al and 1 Ni"}}, "at_the_top": {"bonds_to_the_slab_Å": {"C2–Ni(s)": [1.99], "H3–Ni(s)": [1.61]}, "own_bonds_Å": {"Ni1–C2": 2.09, "Ni1–H3": 1.78, "Ni1–C5": 1.95, "C2–C5": 1.43, "Ni1–C7": 2.01, "C5–C7": 1.42, "Ni1–C10": 2.1, "Ni1–C12": 2.08, "C10–C12": 1.42, "Ni1–C14": 2.17, "C12–C14": 1.45, "Ni1–C16": 2.19, "C14–C16": 1.41, "Ni1–C18": 2.11, "C10–C18": 1.43, "C16–C18": 1.44}, "bader_charge_e": -0.24, "bader_charges_e": {"Ni1": 0.56, "C2": -0.35, "C5": -0.1, "C7": -0.14, "C10": -0.12, "C12": -0.12, "C14": -0.1, "C16": -0.09, "C18": -0.13}, "work_function_eV": {"the_layer_alone": 4.45, "with_it": 3.64}, "wavenumbers_cm-1": "636i 37 46 61 83 96 130 142 191 242 299 302 335 355 429 493 540 563 586 601 729 757 796 798 811 819 825 871 885 893 913 959 981 1002 1037 1039 1072 1109 1134 1181 1227 1243 1325 1331 1363 1396 1424 1438 2891 2947 3037 3089 3101 3130 3134 3151 3157", "to_the_nearest_spectators_Å": ["H4–H(l) 2.10", "H6–H(l) 2.27"], "structure_Å": "Ni1 0.00 0.00 3.06; C2 -1.53 0.47 1.70; H3 -0.06 -0.15 1.29; H4 -2.40 -0.14 1.99; C5 -1.22 1.47 2.68; H6 -1.96 1.70 3.45; C7 0.09 1.99 2.75; H8 0.37 2.63 3.60; H9 0.70 2.12 1.84; C10 1.31 -1.63 3.24; H11 1.90 -2.00 2.41; C12 1.67 -0.59 4.14; H13 2.61 -0.04 4.14; C14 0.60 -0.42 5.10; H15 0.58 0.30 5.91; C16 -0.43 -1.32 4.76; H17 -1.39 -1.42 5.26; C18 -0.02 -2.04 3.59; H19 -0.60 -2.80 3.06; Ni(s) -0.80 0.09 -0.12; H(l) -3.18 -1.37 3.50; H(l) -3.95 1.62 4.55"}}, "notes": ["In RPBE the reactant lies above the free molecule at this structure, so barriers and rates from that state mean little there."], "run_times": ["a search for a fragment's layers with the learned potential PET-MAD (168 atoms): 4,151 s on 16 vCPUs (AMD EPYC).", "anneals by molecular dynamics, and relaxations with a learned potential, and not DFT (90 atoms): 114 s on one shared H100.", "relaxations with a learned potential, and not DFT (90 atoms): 2 s on one shared H100.", "rev-vdW-DF2 relaxation of a slab in our DFT code, 5 runs (90 atoms): 91 to 186 s each on 16 vCPUs (AMD EPYC).", "rev-vdW-DF2 single point on a slab in our DFT code, with a search for lower electronic states, 4 runs (90 to 109 atoms): 24 to 698 s each on 16 vCPUs (AMD EPYC, Intel Xeon).", "a search for a fragment's poses with the learned potential PET-MAD (83 atoms): 592 s on 16 vCPUs (AMD EPYC).", "a search for a step's saddles with the learned potential PET-MAD, 3 runs (83 to 109 atoms): 1,035 to 2,373 s each on 16 vCPUs (AMD EPYC, Intel Xeon).", "a search for a fragment's poses among spectators with the learned potential PET-MAD (109 atoms): 585 s on 16 vCPUs (AMD EPYC).", "rev-vdW-DF2 search for a saddle and its ends in our DFT code, with the learned potential PET-MAD choosing the steps, 2 runs (109 atoms): 961 to 1,859 s each on 16 vCPUs (Intel Xeon).", "r²SCAN+rVV10 single point on a slab in our DFT code, with a search for lower electronic states, 2 runs (90 to 109 atoms): 375 to 495 s each on 16 vCPUs (AMD EPYC, Intel Xeon).", "optB88-vdW single point on a slab in our DFT code, with a search for lower electronic states, 2 runs (90 to 109 atoms): 43 to 86 s each on 16 vCPUs (AMD EPYC, Intel Xeon).", "RPBE single point on a slab in our DFT code, with a search for lower electronic states, 2 runs (90 to 109 atoms): 53 to 87 s each on 16 vCPUs (Intel Xeon).", "rev-vdW-DF2 force constants of an adsorbate by finite differences in our DFT code, 4 runs (109 atoms): 289 to 872 s each on 16 vCPUs (AMD EPYC, Intel Xeon)."]}